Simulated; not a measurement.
{"material": "amorphous Ta₂O₅ on Ge", "family": "amorphous insulators on silicon, germanium and other cubic channels", "design": {"channel": "Ge", "host": "Ta", "guest": "Ta", "share": 0.5, "nitrogen": 0}, "what": "one periodic stack of amorphous Ta₂O₅ and Ge(001), with two interfaces", "formula": "Ta34Ge88O101", "method": "A stack is periodic, with two abrupt interfaces on Ge(001), and has no native oxide, interlayer, hydrogen or fixed charge. The insulator has just enough extra anions to take the electrons of the faces' cut bonds. The insulator was melted and quenched between the faces by the learned potential PET-MAD, with every mass set to 25 u, under restraints that keep the channel whole, its back bonds free of anions, the anions apart and the film unpolarised. Then r²SCAN relaxed it for up to about eight steps at one k-point, with the channel's inner planes held, and lined up the two sides by the potentials at their atoms. The insulator's edges are medians over 6 cells of the glass alone, which PET-MAD quenched and r²SCAN relaxed. They are from PBE0 with 1/ε∞ of exact exchange, in one snapshot of PET-MAD's zero-point and 300 K vibrations. The channel's edges are HSE06's at r²SCAN's lattice, with the valence edge raised as spin–orbit coupling raises r²SCAN's. The code is our DFT code, but for the channel's lattice and spin–orbit shift and the glass's ε∞, which are VASP's.", "check_against_measurements": {"summary": "This method failed its check, against internal photoemission from one group on 12 channels and photoemission from seven groups on silicon. Between channels, a change in the insulator's conduction edge over the channel's valence edge was 0.68 eV off (root mean square), where 0.5 was allowed and predicting no change gives 0.70. A change of insulator was 0.69 eV off for electrons, against 0.64, and 0.87 for holes, against 0.92. Without silica, both were about twice as far off as predicting no change. Against internal photoemission, the conduction edges of insulators other than silica lay 0.5 eV too low on silicon, on average, and 0.5 eV too high on germanium. Barriers for holes were 0.7 eV too high on average, and Al₂O₃'s and HfO₂'s on silicon 0.9 to 2.3 eV too high. Nine of the alloy channels weren't compared, SiGe among them. The channel's gap, which the barrier for electrons subtracts, is unchecked, as are the density, the permittivity and the bonds.", "properties": {}}, "caveats": ["The potential feels no long-range field, and it sets where the ions near the interface end up, and so the interface's dipole. Melting eight pairs again in r²SCAN moved their mean barriers by up to 0.7 eV, and the standard errors leave that out.", "A stack has a gap if r²SCAN gives it over 0.3 eV at its one k-point. The others are averaged in, and the mean is unsound if they are the majority.", "By our own rule, a cell is partly crystallised if its cations' strongest Bragg peak is over half a perfect crystal's. Glassy ones have 0.15 to 0.4 of it, and some lie between.", "The hybrid's gaps of these glasses can miss those of real films by about 2 eV either way. Silica's is 9.9 eV against a measured 8.9 (Afanas'ev and Stesmans, 2000)."], "this_stack": {"electron_barrier_ev": 1.568, "hole_barrier_ev": 3.493, "r2scan_gap_at_one_k_point_ev": 0.975}, "mean_of_all_stacks": {"electron_barrier_ev": 1.592, "hole_barrier_ev": 3.469, "percent_with_a_gap": 100.0}, "partly_crystallised": false, "strongest_bragg_peak_of_the_cations": 0.199, "mean_atom_of_the_channel_faces": {"bonds_to_insulator_anions": 2.062, "bonds_to_insulator_cations": 0.0, "bonds_along_the_face": 0.0, "share_with_under_four_bonds": 0.0}, "largest_force_left_ev_angstrom": 0.067, "quench_ps": 13.8, "structure_from_learned_potential": {"lattice_angstrom": [[11.361, 0.0, 0.0], [0.0, 11.361, 0.0], [0.0, 0.0, 32.864]], "sites_fractional": [["Ge", 0.9559, 0.0135, 0.4359], ["Ge", 0.2755, 0.2694, 0.4253], ["Ge", 0.0238, 0.5127, 0.4392], ["Ge", 0.2046, 0.7507, 0.4363], ["Ge", 0.5331, 0.0177, 0.4254], ["Ge", 0.7203, 0.2354, 0.4239], ["Ge", 0.4721, 0.4981, 0.4313], ["Ge", 0.7695, 0.7858, 0.4313], ["Ge", 0.1246, 0.3827, 0.389], ["Ge", 0.3791, 0.1207, 0.3867], ["Ge", 0.104, 0.8928, 0.3927], ["Ge", 0.3615, 0.6451, 0.3922], ["Ge", 0.6155, 0.3881, 0.3882], ["Ge", 0.8639, 0.1311, 0.3833], ["Ge", 0.6357, 0.8788, 0.3828], ["Ge", 0.8787, 0.6257, 0.3954], ["Ge", 0.0023, 0.2542, 0.3462], ["Ge", 0.2459, 0.9969, 0.3474], ["Ge", 0.9973, 0.7515, 0.3482], ["Ge", 0.2519, 0.5066, 0.3467], ["Ge", 0.4999, 0.2527, 0.345], ["Ge", 0.7535, 0.002, 0.341], ["Ge", 0.4987, 0.7512, 0.3467], ["Ge", 0.7538, 0.5053, 0.3483], ["Ge", 0.125, 0.125, 0.3025], ["Ge", 0.375, 0.375, 0.3025], ["Ge", 0.125, 0.625, 0.3025], ["Ge", 0.375, 0.875, 0.3025], ["Ge", 0.625, 0.125, 0.3025], ["Ge", 0.875, 0.375, 0.3025], ["Ge", 0.625, 0.625, 0.3025], ["Ge", 0.875, 0.875, 0.3025], ["Ge", 0.0, 0.0, 0.2593], ["Ge", 0.25, 0.25, 0.2593], ["Ge", 0.0, 0.5, 0.2593], ["Ge", 0.25, 0.75, 0.2593], ["Ge", 0.5, 0.0, 0.2593], ["Ge", 0.75, 0.25, 0.2593], ["Ge", 0.5, 0.5, 0.2593], ["Ge", 0.75, 0.75, 0.2593], ["Ge", 0.125, 0.375, 0.2161], ["Ge", 0.375, 0.125, 0.2161], ["Ge", 0.125, 0.875, 0.2161], ["Ge", 0.375, 0.625, 0.2161], ["Ge", 0.625, 0.375, 0.2161], ["Ge", 0.875, 0.125, 0.2161], ["Ge", 0.625, 0.875, 0.2161], ["Ge", 0.875, 0.625, 0.2161], ["Ge", 0.0, 0.25, 0.1728], ["Ge", 0.25, 0.0, 0.1728], ["Ge", 0.0, 0.75, 0.1728], ["Ge", 0.25, 0.5, 0.1728], ["Ge", 0.5, 0.25, 0.1728], ["Ge", 0.75, 0.0, 0.1728], ["Ge", 0.5, 0.75, 0.1728], ["Ge", 0.75, 0.5, 0.1728], ["Ge", 0.125, 0.125, 0.1296], ["Ge", 0.375, 0.375, 0.1296], ["Ge", 0.125, 0.625, 0.1296], ["Ge", 0.375, 0.875, 0.1296], ["Ge", 0.625, 0.125, 0.1296], ["Ge", 0.875, 0.375, 0.1296], ["Ge", 0.625, 0.625, 0.1296], ["Ge", 0.875, 0.875, 0.1296], ["Ge", 0.0032, 0.0021, 0.0868], ["Ge", 0.2467, 0.2521, 0.0868], ["Ge", 0.0013, 0.4968, 0.0852], ["Ge", 0.254, 0.7473, 0.0856], ["Ge", 0.4991, 0.0013, 0.0849], ["Ge", 0.7523, 0.2503, 0.0841], ["Ge", 0.5044, 0.4981, 0.0853], ["Ge", 0.7483, 0.7501, 0.0875], ["Ge", 0.1163, 0.3634, 0.0413], ["Ge", 0.3722, 0.1304, 0.0434], ["Ge", 0.135, 0.8809, 0.0448], ["Ge", 0.3798, 0.6233, 0.0422], ["Ge", 0.6338, 0.3809, 0.0394], ["Ge", 0.887, 0.1305, 0.0426], ["Ge", 0.631, 0.8777, 0.0439], ["Ge", 0.8726, 0.6251, 0.045], ["Ge", 0.0156, 0.2232, 0.9857], ["Ge", 0.2331, 0.0248, 0.9989], ["Ge", 0.9869, 0.7699, 0.0086], ["Ge", 0.2693, 0.4731, 0.0028], ["Ge", 0.4851, 0.2689, 0.0011], ["Ge", 0.7841, 0.9766, 0.0032], ["Ge", 0.5227, 0.739, 0.0012], ["Ge", 0.7365, 0.5338, 0.9946], ["O", 0.5546, 0.4649, 0.9203], ["O", 0.0423, 0.8432, 0.7602], ["O", 0.6833, 0.4798, 0.8543], ["O", 0.4663, 0.8079, 0.9579], ["Ta", 0.9537, 0.9819, 0.7746], ["Ta", 0.0417, 0.6818, 0.7449], ["Ta", 0.0688, 0.0407, 0.6713], ["Ta", 0.5615, 0.8182, 0.507], ["O", 0.5055, 0.0227, 0.7252], ["O", 0.5261, 0.8641, 0.6073], ["O", 0.6347, 0.4744, 0.6424], ["Ta", 0.6398, 0.9925, 0.7604], ["O", 0.9008, 0.3288, 0.6903], ["O", 0.6761, 0.7449, 0.4725], ["O", 0.3334, 0.4293, 0.8883], ["O", 0.2288, 0.8407, 0.4797], ["Ta", 0.6985, 0.8799, 0.5991], ["Ta", 0.4355, 0.8005, 0.9007], ["O", 0.6944, 0.485, 0.7243], ["O", 0.9572, 0.1426, 0.7959], ["O", 0.4322, 0.6636, 0.7654], ["O", 0.1371, 0.382, 0.6431], ["O", 0.9223, 0.9842, 0.9048], ["O", 0.8442, 0.9085, 0.5666], ["O", 0.8928, 0.2057, 0.9519], ["Ta", 0.8364, 0.7051, 0.6559], ["O", 0.5253, 0.2286, 0.9511], ["O", 0.0926, 0.3055, 0.8671], ["O", 0.948, 0.7281, 0.6978], ["O", 0.5483, 0.9361, 0.8131], ["Ta", 0.6758, 0.5708, 0.9005], ["O", 0.2699, 0.8606, 0.5899], ["O", 0.6757, 0.033, 0.6257], ["O", 0.923, 0.6431, 0.7866], ["O", 0.3502, 0.169, 0.6806], ["O", 0.4666, 0.9655, 0.8917], ["O", 0.6265, 0.1277, 0.4471], ["O", 0.9776, 0.1123, 0.4767], ["O", 0.3813, 0.3769, 0.9814], ["O", 0.0781, 0.8639, 0.547], ["O", 0.0648, 0.9141, 0.6365], ["O", 0.8659, 0.215, 0.87], ["Ta", 0.4402, 0.8206, 0.7907], ["O", 0.3077, 0.1653, 0.7652], ["O", 0.629, 0.642, 0.9787], ["O", 0.8551, 0.5343, 0.6547], ["O", 0.3364, 0.4289, 0.7815], ["Ta", 0.8064, 0.5684, 0.8195], ["O", 0.0991, 0.3146, 0.9522], ["O", 0.3069, 0.2468, 0.5871], ["O", 0.3727, 0.106, 0.8461], ["O", 0.3072, 0.6467, 0.5499], ["O", 0.4764, 0.4799, 0.5828], ["O", 0.1255, 0.6258, 0.4547], ["O", 0.0568, 0.7737, 0.8975], ["O", 0.677, 0.6182, 0.7869], ["Ta", 0.9365, 0.2711, 0.4994], ["O", 0.0221, 0.94, 0.8275], ["O", 0.7965, 0.9368, 0.7781], ["O", 0.3031, 0.0007, 0.9519], ["O", 0.7094, 0.7201, 0.612], ["O", 0.6181, 0.1251, 0.7951], ["Ta", 0.2318, 0.3158, 0.7615], ["O", 0.1281, 0.2493, 0.7143], ["O", 0.2961, 0.7097, 0.914], ["O", 0.1021, 0.3299, 0.7921], ["O", 0.4994, 0.9191, 0.465], ["Ta", 0.1446, 0.6528, 0.9233], ["Ta", 0.966, 0.2781, 0.8304], ["O", 0.8358, 0.8755, 0.6416], ["Ta", 0.6054, 0.6409, 0.7344], ["O", 0.4044, 0.8666, 0.5318], ["O", 0.3992, 0.7699, 0.8418], ["O", 0.0999, 0.5249, 0.8909], ["Ta", 0.4593, 0.333, 0.9094], ["O", 0.8655, 0.8939, 0.4533], ["O", 0.9527, 0.6987, 0.6079], ["Ta", 0.2397, 0.2434, 0.5305], ["O", 0.8828, 0.864, 0.9845], ["O", 0.1303, 0.088, 0.8928], ["O", 0.1984, 0.6747, 0.7154], ["O", 0.6978, 0.2626, 0.663], ["O", 0.9199, 0.1122, 0.6494], ["O", 0.3325, 0.9145, 0.7651], ["O", 0.5243, 0.6896, 0.5442], ["O", 0.2249, 0.4404, 0.7188], ["Ta", 0.4071, 0.7697, 0.5863], ["Ta", 0.0558, 0.3871, 0.6934], ["O", 0.2089, 0.9905, 0.6999], ["O", 0.6792, 0.0746, 0.8799], ["Ta", 0.4757, 0.514, 0.6425], ["Ta", 0.2653, 0.2662, 0.6406], ["Ta", 0.7629, 0.1137, 0.6636], ["O", 0.4874, 0.5704, 0.6998], ["O", 0.3141, 0.3967, 0.5241], ["Ta", 0.977, 0.8509, 0.5922], ["O", 0.7274, 0.034, 0.9576], ["Ta", 0.2374, 0.9064, 0.5332], ["Ta", 0.3429, 0.0573, 0.7243], ["O", 0.8146, 0.2982, 0.459], ["O", 0.3043, 0.2314, 0.9142], ["O", 0.3791, 0.3893, 0.654], ["O", 0.8821, 0.4146, 0.8163], ["O", 0.846, 0.2647, 0.5415], ["O", 0.2403, 0.9094, 0.8769], ["O", 0.0862, 0.2712, 0.5358], ["Ta", 0.296, 0.0645, 0.8968], ["O", 0.7831, 0.5177, 0.943], ["O", 0.7303, 0.0585, 0.7158], ["O", 0.0138, 0.5191, 0.7232], ["Ta", 0.2854, 0.5774, 0.7513], ["Ta", 0.0714, 0.9324, 0.8795], ["O", 0.2434, 0.2133, 0.4737], ["O", 0.9952, 0.431, 0.4829], ["Ta", 0.8178, 0.1038, 0.9138], ["Ta", 0.757, 0.42, 0.6779], ["O", 0.0981, 0.0905, 0.984], ["Ta", 0.4094, 0.5306, 0.5345], ["O", 0.7039, 0.7042, 0.6953], ["O", 0.1502, 0.1437, 0.6374], ["O", 0.5834, 0.8178, 0.752], ["O", 0.6467, 0.9076, 0.5412], ["O", 0.1687, 0.6137, 0.7869], ["O", 0.9806, 0.0366, 0.7216], ["O", 0.069, 0.6847, 0.9733], ["Ta", 0.5432, 0.0896, 0.8482], ["O", 0.4883, 0.5457, 0.4823], ["O", 0.3823, 0.3739, 0.4391], ["O", 0.2176, 0.5126, 0.9539], ["O", 0.5705, 0.7046, 0.8934], ["O", 0.2437, 0.0676, 0.5347], ["O", 0.401, 0.6586, 0.6293], ["Ta", 0.181, 0.3786, 0.908], ["O", 0.8085, 0.6521, 0.8683], ["O", 0.5303, 0.2549, 0.8666]]}, "structure_after_r2scan": {"lattice_angstrom": [[11.361, 0.0, 0.0], [0.0, 11.361, 0.0], [0.0, 0.0, 32.864]], "sites_fractional": [["Ge", 0.9586, 0.0075, 0.4349], ["Ge", 0.2768, 0.2651, 0.423], ["Ge", 0.026, 0.5067, 0.4377], ["Ge", 0.2075, 0.739, 0.4322], ["Ge", 0.535, 0.0153, 0.426], ["Ge", 0.7221, 0.2317, 0.424], ["Ge", 0.4728, 0.4902, 0.429], ["Ge", 0.7712, 0.7817, 0.4308], ["Ge", 0.1243, 0.3771, 0.3884], ["Ge", 0.3808, 0.1162, 0.3865], ["Ge", 0.1064, 0.8876, 0.3924], ["Ge", 0.3648, 0.6384, 0.3909], ["Ge", 0.6188, 0.3839, 0.388], ["Ge", 0.8644, 0.1273, 0.3836], ["Ge", 0.6355, 0.8757, 0.3836], ["Ge", 0.8791, 0.6217, 0.3958], ["Ge", 0.0004, 0.2515, 0.3452], ["Ge", 0.2457, 0.9954, 0.3465], ["Ge", 0.9956, 0.7498, 0.3477], ["Ge", 0.2507, 0.5032, 0.3457], ["Ge", 0.5004, 0.2507, 0.3447], ["Ge", 0.7517, 1.0, 0.341], ["Ge", 0.4985, 0.7503, 0.3458], ["Ge", 0.7535, 0.5043, 0.3474], ["Ge", 0.125, 0.125, 0.3025], ["Ge", 0.375, 0.375, 0.3025], ["Ge", 0.125, 0.625, 0.3025], ["Ge", 0.375, 0.875, 0.3025], ["Ge", 0.625, 0.125, 0.3025], ["Ge", 0.875, 0.375, 0.3025], ["Ge", 0.625, 0.625, 0.3025], ["Ge", 0.875, 0.875, 0.3025], ["Ge", 0.0, 0.0, 0.2593], ["Ge", 0.25, 0.25, 0.2593], ["Ge", 0.0, 0.5, 0.2593], ["Ge", 0.25, 0.75, 0.2593], ["Ge", 0.5, 0.0, 0.2593], ["Ge", 0.75, 0.25, 0.2593], ["Ge", 0.5, 0.5, 0.2593], ["Ge", 0.75, 0.75, 0.2593], ["Ge", 0.125, 0.375, 0.2161], ["Ge", 0.375, 0.125, 0.2161], ["Ge", 0.125, 0.875, 0.2161], ["Ge", 0.375, 0.625, 0.2161], ["Ge", 0.625, 0.375, 0.2161], ["Ge", 0.875, 0.125, 0.2161], ["Ge", 0.625, 0.875, 0.2161], ["Ge", 0.875, 0.625, 0.2161], ["Ge", 0.0, 0.25, 0.1728], ["Ge", 0.25, 0.0, 0.1728], ["Ge", 0.0, 0.75, 0.1728], ["Ge", 0.25, 0.5, 0.1728], ["Ge", 0.5, 0.25, 0.1728], ["Ge", 0.75, 0.0, 0.1728], ["Ge", 0.5, 0.75, 0.1728], ["Ge", 0.75, 0.5, 0.1728], ["Ge", 0.125, 0.125, 0.1296], ["Ge", 0.375, 0.375, 0.1296], ["Ge", 0.125, 0.625, 0.1296], ["Ge", 0.375, 0.875, 0.1296], ["Ge", 0.625, 0.125, 0.1296], ["Ge", 0.875, 0.375, 0.1296], ["Ge", 0.625, 0.625, 0.1296], ["Ge", 0.875, 0.875, 0.1296], ["Ge", 0.0034, 1.0, 0.0869], ["Ge", 0.2456, 0.2536, 0.0883], ["Ge", 0.0028, 0.4944, 0.0856], ["Ge", 0.2548, 0.744, 0.087], ["Ge", 0.502, 0.9989, 0.0866], ["Ge", 0.7521, 0.25, 0.0848], ["Ge", 0.5028, 0.4983, 0.0858], ["Ge", 0.7486, 0.7485, 0.0869], ["Ge", 0.1114, 0.3556, 0.0415], ["Ge", 0.374, 0.1296, 0.0476], ["Ge", 0.1355, 0.8735, 0.046], ["Ge", 0.3728, 0.6175, 0.0421], ["Ge", 0.6316, 0.3799, 0.0401], ["Ge", 0.8795, 0.1235, 0.0428], ["Ge", 0.6241, 0.8721, 0.043], ["Ge", 0.8748, 0.622, 0.0442], ["Ge", 0.0148, 0.2034, 0.9892], ["Ge", 0.2423, 0.0182, 0.0049], ["Ge", 0.9888, 0.7671, 0.0077], ["Ge", 0.2618, 0.4655, 0.0043], ["Ge", 0.48, 0.2675, 0.0048], ["Ge", 0.7781, 0.9694, 0.0039], ["Ge", 0.5132, 0.7315, 0.0021], ["Ge", 0.732, 0.5331, 0.9962], ["O", 0.5494, 0.4527, 0.9228], ["O", 0.0245, 0.8113, 0.7683], ["O", 0.679, 0.4578, 0.8572], ["O", 0.4471, 0.7868, 0.9577], ["Ta", 0.9556, 0.962, 0.7792], ["Ta", 0.0292, 0.6594, 0.744], ["Ta", 0.0701, 0.0353, 0.6745], ["Ta", 0.5677, 0.8145, 0.508], ["O", 0.5094, 0.9996, 0.7281], ["O", 0.5167, 0.8535, 0.6086], ["O", 0.6384, 0.4288, 0.6391], ["Ta", 0.6437, 0.967, 0.7662], ["O", 0.9178, 0.3341, 0.6684], ["O", 0.6794, 0.7421, 0.4732], ["O", 0.3267, 0.4122, 0.8917], ["O", 0.2398, 0.8272, 0.476], ["Ta", 0.6847, 0.8869, 0.6027], ["Ta", 0.4207, 0.7814, 0.9006], ["O", 0.7017, 0.4674, 0.723], ["O", 0.938, 0.1242, 0.7993], ["O", 0.4228, 0.6437, 0.7635], ["O", 0.1648, 0.3689, 0.6403], ["O", 0.9256, 0.952, 0.8975], ["O", 0.8512, 0.915, 0.5787], ["O", 0.9063, 0.1611, 0.9512], ["Ta", 0.8278, 0.7042, 0.6573], ["O", 0.5215, 0.2208, 0.9557], ["O", 0.0915, 0.2753, 0.8691], ["O", 0.9491, 0.7247, 0.6977], ["O", 0.5361, 0.9169, 0.8156], ["Ta", 0.668, 0.5571, 0.9014], ["O", 0.2592, 0.8342, 0.5866], ["O", 0.6607, 0.0469, 0.6229], ["O", 0.9054, 0.6103, 0.7825], ["O", 0.359, 0.145, 0.6782], ["O", 0.4686, 0.9466, 0.8944], ["O", 0.6247, 0.1278, 0.4472], ["O", 0.9815, 0.1069, 0.4759], ["O", 0.3756, 0.3716, 0.9831], ["O", 0.0755, 0.8489, 0.5396], ["O", 0.0561, 0.9139, 0.6369], ["O", 0.8601, 0.1984, 0.8735], ["Ta", 0.4329, 0.8009, 0.7905], ["O", 0.3097, 0.1488, 0.7629], ["O", 0.624, 0.6389, 0.9804], ["O", 0.8314, 0.5417, 0.6565], ["O", 0.3224, 0.4081, 0.7847], ["Ta", 0.7957, 0.5442, 0.8201], ["O", 0.0912, 0.2972, 0.9541], ["O", 0.3204, 0.2183, 0.5842], ["O", 0.3678, 0.0879, 0.8514], ["O", 0.3118, 0.628, 0.5478], ["O", 0.4893, 0.4666, 0.58], ["O", 0.1278, 0.6189, 0.4535], ["O", 0.0639, 0.7459, 0.8846], ["O", 0.6609, 0.584, 0.7887], ["Ta", 0.94, 0.2646, 0.4989], ["O", 0.0695, 0.9516, 0.8246], ["O", 0.7972, 0.9171, 0.7878], ["O", 0.3254, 0.9993, 0.9599], ["O", 0.712, 0.7242, 0.6127], ["O", 0.6157, 0.1031, 0.7985], ["Ta", 0.2239, 0.2942, 0.7616], ["O", 0.1157, 0.2334, 0.7132], ["O", 0.2918, 0.6728, 0.9115], ["O", 0.096, 0.299, 0.7932], ["O", 0.5074, 0.9217, 0.4682], ["Ta", 0.1361, 0.6325, 0.9201], ["Ta", 0.9602, 0.257, 0.8332], ["O", 0.7832, 0.8896, 0.6555], ["Ta", 0.6058, 0.6195, 0.7348], ["O", 0.4066, 0.8563, 0.5325], ["O", 0.3854, 0.7515, 0.8406], ["O", 0.0868, 0.4978, 0.8916], ["Ta", 0.4549, 0.3189, 0.9128], ["O", 0.8654, 0.8907, 0.4528], ["O", 0.9484, 0.7074, 0.6109], ["Ta", 0.2465, 0.2272, 0.5276], ["O", 0.8846, 0.8644, 0.9861], ["O", 0.1364, 0.0587, 0.9008], ["O", 0.1899, 0.6554, 0.7182], ["O", 0.7156, 0.2309, 0.6797], ["O", 0.917, 0.0985, 0.6565], ["O", 0.3273, 0.8968, 0.7643], ["O", 0.527, 0.6823, 0.5442], ["O", 0.2243, 0.4218, 0.7198], ["Ta", 0.4037, 0.7515, 0.5849], ["Ta", 0.0661, 0.3741, 0.6868], ["O", 0.2129, 0.9744, 0.6985], ["O", 0.68, 0.0512, 0.8797], ["Ta", 0.4847, 0.4922, 0.6394], ["Ta", 0.2813, 0.2426, 0.6374], ["Ta", 0.7603, 0.0728, 0.6681], ["O", 0.5011, 0.5543, 0.6953], ["O", 0.3251, 0.3799, 0.5237], ["Ta", 0.9919, 0.8477, 0.5892], ["O", 0.7241, 0.0134, 0.956], ["Ta", 0.2387, 0.8899, 0.529], ["Ta", 0.3494, 0.0365, 0.7238], ["O", 0.8103, 0.2895, 0.462], ["O", 0.3006, 0.2167, 0.919], ["O", 0.3918, 0.3683, 0.653], ["O", 0.8786, 0.3937, 0.8195], ["O", 0.8591, 0.2578, 0.5432], ["O", 0.2528, 0.8831, 0.8891], ["O", 0.0959, 0.2626, 0.5342], ["Ta", 0.3023, 0.0484, 0.9044], ["O", 0.7771, 0.5129, 0.9445], ["O", 0.7347, 0.0248, 0.7222], ["O", 0.0107, 0.4992, 0.7183], ["Ta", 0.2734, 0.5573, 0.7551], ["Ta", 0.0827, 0.9107, 0.878], ["O", 0.2479, 0.2024, 0.4712], ["O", 0.9979, 0.4236, 0.4814], ["Ta", 0.8232, 0.0725, 0.9128], ["Ta", 0.7581, 0.3966, 0.6765], ["O", 0.108, 0.079, 0.9888], ["Ta", 0.4176, 0.5154, 0.5319], ["O", 0.7059, 0.6953, 0.7003], ["O", 0.1514, 0.1354, 0.6391], ["O", 0.5846, 0.7932, 0.7574], ["O", 0.6545, 0.902, 0.5432], ["O", 0.152, 0.5885, 0.7888], ["O", 0.9912, 0.013, 0.7271], ["O", 0.0635, 0.6999, 0.9662], ["Ta", 0.5392, 0.0687, 0.8511], ["O", 0.4944, 0.5367, 0.4804], ["O", 0.3781, 0.3718, 0.4393], ["O", 0.1997, 0.4993, 0.956], ["O", 0.5582, 0.6863, 0.8929], ["O", 0.2421, 0.0507, 0.5317], ["O", 0.4054, 0.6379, 0.627], ["Ta", 0.1735, 0.3575, 0.9099], ["O", 0.7978, 0.6373, 0.8665], ["O", 0.5265, 0.2341, 0.8715]]}, "definitions": "The barrier for holes is the channel's valence edge less the insulator's, and that for electrons is the insulator's conduction edge less the channel's. By our own rule, the glass's valence edge passes over one filled level for every 20 anions, which in oxides usually puts it 0.2 to 0.7 eV under the highest, and with nitrogen can put it further. Its conduction edge passes over up to as many empty levels that are spread over fewer than ten atoms.", "run_times": ["r²SCAN and HSE06 on the channel's crystal in our DFT code (8 atoms): 44 s on 16 vCPUs (Intel Xeon).", "melt, quench and vibrations of the glass with PET-MAD, 6 runs (98 atoms): 900 to 1,981 s each on 4 vCPUs (AMD EPYC, Intel Xeon).", "r²SCAN relaxation of the glass in our DFT code, 6 runs (98 atoms): 135 to 507 s each on 16 vCPUs (AMD EPYC, Intel Xeon).", "levels of the glass in our DFT code, once with HSE06 and twice with dielectric-dependent PBE0, 6 runs (98 atoms): 205 to 414 s each on 16 vCPUs (AMD EPYC).", "melt and quench of the insulator on the channel with PET-MAD, 10 runs (223 atoms): 546 to 2,212 s each on 16 vCPUs (AMD EPYC, Intel Xeon).", "r²SCAN relaxation of the stack in our DFT code, 10 runs (223 atoms): 285 to 540 s each on 16 vCPUs (AMD EPYC, Intel Xeon)."]}